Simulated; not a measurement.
{"formula": "HoCrO3", "space_group": "Pnma", "property": "electronic permittivity and Born charges", "method": {"name": "HSE06 perturbation theory, with the ions held, on the structure from r²SCAN+U (U = 1 eV on Cr), in its magnetic order", "program": "our DFT code", "known_error": "In our tests of HSE06 on 15 magnetic insulators, beside four in which it gave no value or didn't finish, the electronic permittivity was typically 6% from the measured one, and no crystal's mean error was much over 10%, except in two compounds of Eu, whose values were 20 and 51% too high, but no tested crystal had 4f in the core."}, "notes": ["The indices and the reflectance, at normal incidence, hold well below the gap and above the vibrations, and the polarisability is by Clausius and Mossotti's relation. A single permittivity is a mean over directions, and the single index and the reflectance follow from the mean electronic permittivity. The principal indices are listed lowest first, and the birefringence is their spread.", "Tensors have x along a and y in the plane of a and b, and a Born tensor is that of the atom at its site's listed position, with a row for each direction of the field. An element's sites are numbered in the structure's order.", "The structure's stability wasn't tested in HSE06.", "The remaining notes are on the crystal's structure and ground state.", "Ho is calculated as trivalent, with its 4f electrons held in the core, so their moment and levels are left out. Its PAW file is pslibrary's, regenerated with an added f projector that was set by agreement with VASP.", "In our tests on oxides, the gap in r²SCAN with a U missed measured ones by 0.5 eV on average, and was about as often too wide as too narrow.", "r²SCAN+U can choose the wrong magnetic order, or give one to a crystal that really has none."], "caution": "Some of these results are doubtful; see the notes after them.", "structure": {"cell": {"a": 5.524, "b": 7.515, "c": 5.211}, "sites": [["Ho", "4c", 0.0696, 0.25, 0.4807], ["Cr", "4a", 0, 0, 0], ["O", "4c", 0.462, 0.25, 0.6103], ["O", "8d", 0.1972, 0.556, 0.692]], "relaxed_in": "r²SCAN+U (U = 1 eV on Cr)", "starting_structure": "a calculated one from the Materials Project"}, "values": {"electronic_permittivity": 4.6, "refractive_index": 2.15, "principal_refractive_indices": [2.128, 2.145, 2.165], "birefringence": 0.037, "reflectance_below_the_gap": 0.133, "electronic_polarisability_Å3_per_formula_unit": 7.05, "electronic_permittivity_tensor": [[4.69, 0, 0], [0, 4.53, 0], [0, 0, 4.6]], "born_charges_e": [{"site": "Ho", "mean": 3.87, "tensor": [[3.95, 0, 0.15], [0, 3.67, 0], [0.21, 0, 3.99]]}, {"site": "Cr", "mean": 3.34, "tensor": [[3.45, -0.1, -0.05], [-0.14, 3.33, -0.17], [0.22, 0.21, 3.24]]}, {"site": "O1", "mean": -2.41, "tensor": [[-1.86, 0, -0.37], [0, -3.15, 0], [-0.31, 0, -2.22]]}, {"site": "O2", "mean": -2.4, "tensor": [[-2.77, 0.16, 0.57], [0.14, -1.93, -0.05], [0.58, -0.11, -2.51]]}]}, "ground_state": {"method": "r²SCAN+U", "program": "our DFT code", "energy_above_hull_meV_per_atom": 0, "magnetic_order_without_4f_moments": "antiferromagnetic"}, "notes_on_the_results": {"notes": ["The field's k-mesh was a little too coarse. So HSE06's response is corrected by half of the change that PBEsol+U shows from that mesh to a converged one, since HSE06's electronic permittivity changed by about that share in our tests. Uncorrected, the mean electronic permittivity is 4.58.", "The remaining notes are on the crystal's structure and ground state.", "Learned potentials relaxed some other structures of this formula and put them higher, and DFT didn't calculate them, so one may still be lower."]}, "run_times": {"this_property": ["Our DFT code, HSE06 single point (20 atoms, 18 k-points, spin-polarised): 1.9 min on 16 vCPUs (AMD EPYC).", "Our DFT code, HSE06 DFPT permittivity and Born charges with their ground state (20 atoms, 18 k-points, spin-polarised): 14 min on 16 vCPUs (AMD EPYC).", "Our DFT code, PBEsol+U single point (20 atoms, 54 k-points, spin-polarised): 24 s on 4 vCPUs (AMD EPYC).", "Our DFT code, PBEsol+U single point (20 atoms, 200 k-points, spin-polarised): 20 s on 16 vCPUs (AMD EPYC).", "Our DFT code, PBEsol+U single point with band energies, 2 runs (20 atoms, 200 k-points, spin-polarised): 27 s (bands at 56 k-points) and 29 s (bands at 101 k-points) on 16 vCPUs (AMD EPYC).", "Our DFT code, PBEsol+U DFPT permittivity and Born charges with their ground state, 2 runs (20 atoms, spin-polarised): 42 s (18 k-points) and 4.2 min (72 k-points, 288-point k-mesh for the field's response in a reduced basis) on 16 vCPUs (AMD EPYC).", "Together these used 5.8 vCPU-hours."]}}